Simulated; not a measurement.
{"series": "Ions by the loss of NH2 from Sn(NH2)2X, in the gas", "what_changes": "the ligand X", "about": "These values are gathered from the members' own records, and the series may have further members that aren't given here. A pair of members is compared in the methods that have both. The methods disagree on it if two put it in opposite orders, each by more than any stated margin, and it's otherwise too close to tell if one is within that margin. Signs are counted likewise. A percentage is null where the mean size is within the margin. Agreement between methods doesn't show that they're right.", "quantities": [{"quantity": "the threshold at 0 K of dissociative attachment, with the electron on what is lost, in eV", "methods_and_checks": ["A threshold is the least energy that an electron has to bring for the parts at rest, with no barrier or resonance calculated, and a negative one means that the step gives out energy. Single points in PySCF, in a triple-zeta basis with diffuse functions (quadruple zeta for CCSD(T)), on ωB97X-D3(BJ) structures, with a shared spin–orbit shift and, unless the value is vertical, zero-point energy. A member may never have been made. Each ion has the lowest form that any start reached. Other isomers weren't searched for, and may lie lower. Thresholds of attachment aren't checked against measurements."], "members": [{"member": "e⁻ + SnH(NH2)2 → SnH(NH2) + NH2⁻ (X = H)", "ωB97M-V": 0.9, "PBE0-D3(BJ)": 1.05, "r²SCAN-D4": 1.07, "B2GP-PLYP-D3(BJ)": 0.87, "CCSD(T)": 0.82}, {"member": "e⁻ + SnMe(NH2)2 → SnMe(NH2) + NH2⁻ (X = Me)", "ωB97M-V": 0.93, "PBE0-D3(BJ)": 1.08, "r²SCAN-D4": 1.1, "B2GP-PLYP-D3(BJ)": 0.9, "CCSD(T)": 0.86}, {"member": "e⁻ + SnF(NH2)2 → SnF(NH2) + NH2⁻ (X = F)", "ωB97M-V": 0.44, "PBE0-D3(BJ)": 0.63, "r²SCAN-D4": 0.66, "B2GP-PLYP-D3(BJ)": 0.4, "CCSD(T)": 0.38}, {"member": "e⁻ + SnCl(NH2)2 → SnCl(NH2) + NH2⁻ (X = Cl)", "ωB97M-V": 0.51, "PBE0-D3(BJ)": 0.67, "r²SCAN-D4": 0.7, "B2GP-PLYP-D3(BJ)": 0.46, "CCSD(T)": 0.43}, {"member": "e⁻ + Sn(NH2)3 → Sn(NH2)2 + NH2⁻ (X = NH2, amido)", "ωB97M-V": 0.55, "PBE0-D3(BJ)": 0.72, "r²SCAN-D4": 0.74, "B2GP-PLYP-D3(BJ)": 0.51, "CCSD(T)": 0.49}], "agreement": {"margin": 0.05, "all methods": {"on_each_member's_sign": {"agree": 5, "disagree": 0}, "on_each_pair's_order": {"agree": 7, "disagree": 0, "too_close_to_tell": 3}}, "PBE0-D3(BJ) against ωB97M-V": {"on_each_member's_sign": {"agree": 5, "disagree": 0}, "on_each_pair's_order": {"agree": 7, "disagree": 0, "too_close_to_tell": 3}, "mean_difference": 0.164, "mean_absolute_difference_as_percent_of_the_mean_size": 24.6, "mean_absolute_difference_in_changes_between_members_as_percent_of_their_mean_size": 7.3}, "r²SCAN-D4 against ωB97M-V": {"on_each_member's_sign": {"agree": 5, "disagree": 0}, "on_each_pair's_order": {"agree": 7, "disagree": 0, "too_close_to_tell": 3}, "mean_difference": 0.188, "mean_absolute_difference_as_percent_of_the_mean_size": 28.2, "mean_absolute_difference_in_changes_between_members_as_percent_of_their_mean_size": 8.8}, "B2GP-PLYP-D3(BJ) against ωB97M-V": {"on_each_member's_sign": {"agree": 5, "disagree": 0}, "on_each_pair's_order": {"agree": 8, "disagree": 0, "too_close_to_tell": 2}, "mean_difference": -0.038, "mean_absolute_difference_as_percent_of_the_mean_size": 5.7, "mean_absolute_difference_in_changes_between_members_as_percent_of_their_mean_size": 3.6}, "CCSD(T) against ωB97M-V": {"on_each_member's_sign": {"agree": 5, "disagree": 0}, "on_each_pair's_order": {"agree": 7, "disagree": 0, "too_close_to_tell": 3}, "mean_difference": -0.07, "mean_absolute_difference_as_percent_of_the_mean_size": 10.5, "mean_absolute_difference_in_changes_between_members_as_percent_of_their_mean_size": 4.4}}}, {"quantity": "the threshold at 0 K of dissociative ionisation, in eV", "methods_and_checks": ["A threshold is the least energy that an electron has to bring for the parts at rest, with no barrier or resonance calculated, and a negative one means that the step gives out energy. Single points in PySCF, in a triple-zeta basis with diffuse functions (quadruple zeta for CCSD(T)), on ωB97X-D3(BJ) structures, with a shared spin–orbit shift and, unless the value is vertical, zero-point energy. A member may never have been made. Each ion has the lowest form that any start reached. Other isomers weren't searched for, and may lie lower. The check that follows covers only the members that are marked as within it. On 16 measured thresholds of dissociative ionisation (of halomethanes, three hydrides and three carbonyls), ωB97M-V is off by a mean of 0.25 eV (2.1%), which passes the limit of 3% that was set beforehand, as do its trends."], "members": [{"member": "e⁻ + SnH(NH2)2 → SnH(NH2)⁺ + NH2 + 2 e⁻ (X = H)", "ωB97M-V": 10.06, "PBE0-D3(BJ)": 10.01, "r²SCAN-D4": 10.01, "B2GP-PLYP-D3(BJ)": 10.0, "CCSD(T)": 10.09}, {"member": "e⁻ + SnMe(NH2)2 → SnMe(NH2)⁺ + NH2 + 2 e⁻ (X = Me)", "ωB97M-V": 9.61, "PBE0-D3(BJ)": 9.53, "r²SCAN-D4": 9.52, "B2GP-PLYP-D3(BJ)": 9.54, "CCSD(T)": 9.66}, {"member": "e⁻ + SnF(NH2)2 → SnF(NH2)⁺ + NH2 + 2 e⁻ (X = F)", "ωB97M-V": 10.18, "PBE0-D3(BJ)": 10.15, "r²SCAN-D4": 10.17, "B2GP-PLYP-D3(BJ)": 10.09, "CCSD(T)": 10.22}, {"member": "e⁻ + SnCl(NH2)2 → SnCl(NH2)⁺ + NH2 + 2 e⁻ (X = Cl)", "ωB97M-V": 10.21, "PBE0-D3(BJ)": 10.16, "r²SCAN-D4": 10.17, "B2GP-PLYP-D3(BJ)": 10.11, "CCSD(T)": 10.25}, {"member": "e⁻ + Sn(NH2)3 → Sn(NH2)2⁺ + NH2 + 2 e⁻ (X = NH2, amido)", "ωB97M-V": 9.71, "PBE0-D3(BJ)": 9.62, "r²SCAN-D4": 9.58, "B2GP-PLYP-D3(BJ)": 9.6, "CCSD(T)": 9.74}], "agreement": {"margin": 0.05, "all methods": {"on_each_member's_sign": {"agree": 5, "disagree": 0}, "on_each_pair's_order": {"agree": 9, "disagree": 0, "too_close_to_tell": 1}}, "PBE0-D3(BJ) against ωB97M-V": {"on_each_member's_sign": {"agree": 5, "disagree": 0}, "on_each_pair's_order": {"agree": 9, "disagree": 0, "too_close_to_tell": 1}, "mean_difference": -0.06, "mean_absolute_difference_as_percent_of_the_mean_size": 0.6, "mean_absolute_difference_in_changes_between_members_as_percent_of_their_mean_size": 9.0}, "r²SCAN-D4 against ωB97M-V": {"on_each_member's_sign": {"agree": 5, "disagree": 0}, "on_each_pair's_order": {"agree": 9, "disagree": 0, "too_close_to_tell": 1}, "mean_difference": -0.064, "mean_absolute_difference_as_percent_of_the_mean_size": 0.6, "mean_absolute_difference_in_changes_between_members_as_percent_of_their_mean_size": 17.4}, "B2GP-PLYP-D3(BJ) against ωB97M-V": {"on_each_member's_sign": {"agree": 5, "disagree": 0}, "on_each_pair's_order": {"agree": 9, "disagree": 0, "too_close_to_tell": 1}, "mean_difference": -0.086, "mean_absolute_difference_as_percent_of_the_mean_size": 0.9, "mean_absolute_difference_in_changes_between_members_as_percent_of_their_mean_size": 7.8}, "CCSD(T) against ωB97M-V": {"on_each_member's_sign": {"agree": 5, "disagree": 0}, "on_each_pair's_order": {"agree": 9, "disagree": 0, "too_close_to_tell": 1}, "mean_difference": 0.038, "mean_absolute_difference_as_percent_of_the_mean_size": 0.4, "mean_absolute_difference_in_changes_between_members_as_percent_of_their_mean_size": 3.0}}}, {"quantity": "the threshold at 0 K of dissociative attachment, with the electron on what remains, in eV", "methods_and_checks": ["A threshold is the least energy that an electron has to bring for the parts at rest, with no barrier or resonance calculated, and a negative one means that the step gives out energy. Single points in PySCF, in a triple-zeta basis with diffuse functions (quadruple zeta for CCSD(T)), on ωB97X-D3(BJ) structures, with a shared spin–orbit shift and, unless the value is vertical, zero-point energy. A member may never have been made. Each ion has the lowest form that any start reached. Other isomers weren't searched for, and may lie lower. Thresholds of attachment aren't checked against measurements."], "members": [{"member": "e⁻ + SnH(NH2)2 → SnH(NH2)⁻ + NH2 (X = H)", "ωB97M-V": 1.08, "PBE0-D3(BJ)": 1.03, "r²SCAN-D4": 0.98, "B2GP-PLYP-D3(BJ)": 1.06, "CCSD(T)": 1.02}, {"member": "e⁻ + SnMe(NH2)2 → SnMe(NH2)⁻ + NH2 (X = Me)", "ωB97M-V": 1.28, "PBE0-D3(BJ)": 1.24, "r²SCAN-D4": 1.18, "B2GP-PLYP-D3(BJ)": 1.24, "CCSD(T)": 1.22}, {"member": "e⁻ + SnF(NH2)2 → SnF(NH2)⁻ + NH2 (X = F)", "ωB97M-V": 0.57, "PBE0-D3(BJ)": 0.57, "r²SCAN-D4": 0.57, "B2GP-PLYP-D3(BJ)": 0.54, "CCSD(T)": 0.55}, {"member": "e⁻ + SnCl(NH2)2 → SnCl(NH2)⁻ + NH2 (X = Cl)", "ωB97M-V": 0.33, "PBE0-D3(BJ)": 0.34, "r²SCAN-D4": 0.32, "B2GP-PLYP-D3(BJ)": 0.3, "CCSD(T)": 0.31}, {"member": "e⁻ + Sn(NH2)3 → Sn(NH2)2⁻ + NH2 (X = NH2, amido)", "ωB97M-V": 1.15, "PBE0-D3(BJ)": 1.12, "r²SCAN-D4": 1.09, "B2GP-PLYP-D3(BJ)": 1.11, "CCSD(T)": 1.1}], "agreement": {"margin": 0.05, "all methods": {"on_each_member's_sign": {"agree": 5, "disagree": 0}, "on_each_pair's_order": {"agree": 9, "disagree": 0, "too_close_to_tell": 1}}, "PBE0-D3(BJ) against ωB97M-V": {"on_each_member's_sign": {"agree": 5, "disagree": 0}, "on_each_pair's_order": {"agree": 10, "disagree": 0}, "mean_difference": -0.022, "mean_absolute_difference_as_percent_of_the_mean_size": 2.9, "mean_absolute_difference_in_changes_between_members_as_percent_of_their_mean_size": 6.5}, "r²SCAN-D4 against ωB97M-V": {"on_each_member's_sign": {"agree": 5, "disagree": 0}, "on_each_pair's_order": {"agree": 10, "disagree": 0}, "mean_difference": -0.054, "mean_absolute_difference_as_percent_of_the_mean_size": 6.1, "mean_absolute_difference_in_changes_between_members_as_percent_of_their_mean_size": 11.7}, "B2GP-PLYP-D3(BJ) against ωB97M-V": {"on_each_member's_sign": {"agree": 5, "disagree": 0}, "on_each_pair's_order": {"agree": 9, "disagree": 0, "too_close_to_tell": 1}, "mean_difference": -0.032, "mean_absolute_difference_as_percent_of_the_mean_size": 3.6, "mean_absolute_difference_in_changes_between_members_as_percent_of_their_mean_size": 2.0}, "CCSD(T) against ωB97M-V": {"on_each_member's_sign": {"agree": 5, "disagree": 0}, "on_each_pair's_order": {"agree": 10, "disagree": 0}, "mean_difference": -0.042, "mean_absolute_difference_as_percent_of_the_mean_size": 4.8, "mean_absolute_difference_in_changes_between_members_as_percent_of_their_mean_size": 4.8}}}]}